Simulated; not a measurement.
{"formula": "Sr8AuN4", "space_group": "R-3m", "property": "surface energy and work function", "of": {"face": "(0 0 0 1)", "terminations": ["4 Sr, with 4 N at 1.36 Å beneath it as cut", "Au, with 4 Sr at 2.22 Å beneath it as cut"]}, "method": {"name": "r²SCAN+rVV10 on a slab", "program": "dft", "known_error": "In our r²SCAN tests, work functions were 0.2 eV too low on average and up to 0.7 (37 faces of 16 crystals), and five elements' mean surface energies within 21% of measurement; compounds' are untested."}, "notes": ["The surface stress is rough: in our test on one face of a metal, it went from 0.8 to 1.9 N/m with the mesh and the thickness.", "The cut breaks 5.9 Sr–Au (3.14 Å) bonds per nm², for the two new faces together.", "The slab's two sides differ, so its energy and stress are their means, and any pair of numbers is in the order of the terminations.", "The slab is bare and stoichiometric. A learned potential (PET-OMat) chose its cut and starting positions, from which r²SCAN+rVV10 relaxed it, with its middle held. A reconstruction may have been missed, and no other thickness was tried.", "The values leave out spin–orbit coupling."], "caution": "Some of these results are doubtful; see the notes after them.", "values": {"mean_surface_energy_J_per_m2": 0.57, "work_function_eV": [3.35, 3.35], "mean_tensile_surface_stress_averaged_over_directions_N_per_m": -0.2, "outer_atoms_move_out_from_slab_middle_A": [{"Sr": -0.09}, {"Au": -0.01}]}, "structure": {"cell": {"a": 7.669, "c": 21.478}, "sites": [["Sr", "6c", 0, 0, 0.2295], ["Sr", "18h", 0.1666, 0.8334, 0.5634], ["Au", "3a", 0, 0, 0], ["N", "3b", 0, 0, 0.5], ["N", "9d", 0.5, 0, 0.5]], "relaxed_in": "r²SCAN+rVV10", "starting_structure": "a calculated one from the Alexandria database", "slab": {"atoms": 26, "thickness_A": 14.3, "surface_cell": {"a": 7.67, "b": 7.67, "gamma": 120.0}}}, "ground_state": {"method": "r²SCAN+rVV10", "program": "dft", "energy_above_hull_meV_per_atom": 0, "magnetic_order": "none"}, "notes_on_the_results": {"notes": ["Those differ slightly, which adds to the error of any difference between the runs, and can by itself fail a check.", "Another cut of this face gives 0.55 J/m²."]}, "run_times": {"this_property": ["The learned potential PET-OMat, first guess at the structure, which DFT may not use (13 atoms): 9 s on 4 vCPUs (AMD EPYC).", "The learned potential PET-OMat, screening and relaxations of candidate slabs, 3 runs (at most 112 atoms): from 82 s (1 face) to 7.0 min (13 faces) on 16 vCPUs (AMD EPYC), summing to 10 min.", "r²SCAN+rVV10 relaxation in a fixed cell, 3 runs (cell with vacuum, 5 steps): from 19 s (26 atoms, 25 k-points) to 86 s (52 atoms, 15 k-points) on 16 vCPUs, summing to 2.6 min.", "r²SCAN+rVV10 single point, 7 runs: from 18 s (13 atoms, 640 k-points) to 2.1 min (26 atoms, 400 k-points) on 16 vCPUs, summing to 9.2 min.", "r²SCAN+rVV10 relaxation in a fixed cell (26 atoms, 25 k-points, cell with vacuum, 7 steps): 10 min on 16 vCPUs (Intel Xeon).", "r²SCAN+rVV10 single point (26 atoms, 64 k-points, cell with vacuum): 3.8 min on 16 vCPUs (Intel Xeon).", "Together these used 9.6 vCPU-hours.", "These runs were for 4 cuts of its faces together."]}}